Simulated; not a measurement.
{"formula": "Ca2SiSe4", "space_group": "P2_1/m", "property": "band gap", "method": {"name": "HSE06, without phonons or spin–orbit coupling, but for the values that name the coupling", "program": "dft", "known_error": "In our tests on 150 semiconductors to which it gave 1 to 4 eV, HSE06 missed the measured gap by 0.3 eV on average, and was up to about 1 eV too narrow in ionic ones."}, "notes": ["Coordinates of k are in the reciprocal axes of the conventional cell."], "caution": "The crystal's structure or ground state is in some doubt; see the notes after the results.", "structure": {"cell": {"a": 6.718, "b": 6.89, "c": 7.949, "beta": 107.34}, "sites": [["Ca", "2e", 0.2286, 0.25, 0.0568], ["Ca", "2e", 0.2432, 0.25, 0.5605], ["Si", "2e", 0.7641, 0.25, 0.1929], ["Se", "2e", 0.5764, 0.25, 0.3854], ["Se", "2e", 0.5821, 0.25, 0.9057], ["Se", "4f", 0.0068, 0.0015, 0.747]], "relaxed_in": "r²SCAN+rVV10", "starting_structure": "a calculated one from the Alexandria database"}, "values": {"band_gap_eV": 2.78, "gap_type": "indirect", "valence_top_at": "Γ", "conduction_bottom_at": "zone-boundary point k = (0.5, 0, 0)", "least_direct_gap_eV": 2.93, "least_direct_gap_at": "Γ", "band_gap_with_spin_orbit_eV": 2.75}, "ground_state": {"method": "r²SCAN+rVV10", "program": "dft", "energy_above_hull_meV_per_atom": 50, "band_gap_eV": 2.26, "magnetic_order": "none"}, "notes_on_the_results": {"notes": ["The gap with spin–orbit coupling is HSE06's, less the 0.03 eV that the coupling takes from the gap in r²SCAN on this structure.", "The remaining notes are on the crystal's structure and ground state.", "Another structure of this formula, one from the Materials Project in space group Pnma, lies 41 meV per atom below the crystal."]}, "run_times": {"this_property": ["HSE06 single point with band energies (14 atoms, 24 k-points, bands at 3 k-points): 32 s on 16 vCPUs (Intel Xeon).", "r²SCAN single point (14 atoms, 24 k-points): 8 s on 4 vCPUs (AMD EPYC).", "r²SCAN single point (14 atoms, 120 k-points): 6 s on 16 vCPUs (AMD EPYC).", "r²SCAN single point with band energies (14 atoms, 24 k-points, bands at 87 k-points): 23 s on 16 vCPUs (Intel Xeon).", "r²SCAN single point with band energies (14 atoms, 24 k-points, bands at 32 k-points): 13 s on 4 vCPUs (AMD EPYC).", "r²SCAN+SOC single point with band energies (14 atoms, 24 k-points, with a search for the band edges over many further k-points): 28 s on 16 vCPUs (Intel Xeon).", "Together these used 25 vCPU-minutes.", "Of these, the runs added for a study of the band edges with spin–orbit coupling (methods run: r²SCAN, r²SCAN+SOC) used 17 vCPU-minutes.", "A calculation may also rest on runs that weren't added for it."]}}